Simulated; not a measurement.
{"formula": "CaRuPtGe2", "space_group": "I-4m2", "property": "orbital make-up of the electronic states", "method": {"name": "r²SCAN, with Löwdin's projections of the states", "program": "our DFT code", "known_error": "In our tests on 61 crystals, our DFT code and VASP agreed within 0.05 eV on a centre and 1 point on a share nine times in ten, but another choice of orbitals often changes a share by 10 to 60% of itself, and typically moves a centre by 0.1 eV, or by 0.3 for an early metal's d and 0.7 for a metal's p."}, "notes": ["Our DFT code projects the states on free atoms' orbitals, made orthogonal by Löwdin's method, and our own script averages over energy, so counts and shares are approximate.", "A shell's centre is the mean energy of the middle 80% of its filled states, over all its element's atoms, and its marks are the means around their 10% and 90% points. Its count includes its share of the bonds, so a formally empty shell has one too.", "Energies are from the Fermi level, and states are counted down to −12 eV, or −17 for Ge 4s and Ge 4p. A shell may have gaps between its marks, so its centre is a mean and needn't be a level. Weight in a distant band can pull a mark far out, and the centre too.", "Densities of states are of both spins, and are converged to about 5%, except beside narrow peaks and in dips. Those at the Fermi level are averaged over about 0.1 eV, so beside a steep edge they take in its tail.", "The rest of the states lies in shells that aren't named, such as most elements' outer s, or in no orbital, as between the atoms. Most metals' empty p shells aren't projected on, so their neighbours' counts and shares take in part of that weight.", "The empty d shell of Ca is projected on for the shares, and not for the counts.", "The d shell of Ca is wide enough to take in part of the neighbours' states, so its weight at the Fermi level can be too high.", "These states are calculated without spin–orbit coupling, which would split Pt 5d."], "structure": {"cell": {"a": 4.165, "c": 10.466}, "sites": [["Ca", "2a", 0, 0, 0], ["Ru", "2c", 0, 0.5, 0.25], ["Pt", "2d", 0, 0.5, 0.75], ["Ge", "4e", 0, 0, 0.3756]], "relaxed_in": "r²SCAN", "starting_structure": "a calculated one from the Alexandria database"}, "values": {"filled_shells": {"Ru 4d": {"electrons_per_atom": 7.6, "centre_eV": -2.38, "lower_mark_eV": -5.1, "upper_mark_eV": -0.8}, "Pt 5d": {"electrons_per_atom": 9.0, "centre_eV": -4.26, "lower_mark_eV": -6.0, "upper_mark_eV": -2.1}, "Ge 4s": {"electrons_per_atom": 1.5, "centre_eV": -9.41, "lower_mark_eV": -11.1, "upper_mark_eV": -3.1}, "Ge 4p": {"electrons_per_atom": 3.0, "centre_eV": -3.91, "lower_mark_eV": -6.7, "upper_mark_eV": -1.2}}, "states_at_the_fermi_level_per_eV_per_atom": 0.28, "mean_states_per_eV_per_atom_in_ranges_from_the_fermi_level": {"−1.5 to 0 eV": 0.52, "−0.3 to 0 eV": 0.3, "0 to 0.3 eV": 0.29, "0 to 1.5 eV": 0.5}, "shares_at_the_fermi_level_percent": {"Ru 4d": 35, "Ge 4p": 25, "Ca 3d": 14, "Pt 5d": 9, "Ge 4s": 5, "the rest": 12}, "states_at_the_fermi_level_per_eV_per_atom_of_its_element": {"Ca 3d": 0.19, "Ru 4d": 0.49, "Pt 5d": 0.13, "Ge 4s": 0.036, "Ge 4p": 0.18}}, "ground_state": {"method": "r²SCAN", "program": "our DFT code", "energy_above_hull_meV_per_atom": 0, "magnetic_order": "none"}, "notes_on_the_results": {"notes": ["Within 1.5 eV of the Fermi level the density of states, per eV and atom and averaged over about 0.1 eV, is highest (1.17) at −1.45 eV. It stays above half of that from −1.63 to −1.23 eV, which reaches beyond those 1.5 eV. Within 1.5 eV of the Fermi level it is lowest (0.28) at the Fermi level."]}, "run_times": {"this_property": ["Our DFT code, r²SCAN single point with density of states, 2 runs (5 atoms, 9×9×9 k-mesh, 17×17×17 k-mesh for the density of states): 54 to 65 s each on 4 vCPUs (AMD EPYC).", "Of these, the runs added for the analysis of the shells (methods run: r²SCAN) used 4.3 vCPU-minutes.", "Of these, the runs added for the analysis of the Fermi level (methods run: r²SCAN) used 3.6 vCPU-minutes.", "A calculation may also rest on runs that weren't added for it."]}}